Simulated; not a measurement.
{"series": "Crystals of M(C5H4tBu)2H2 (C5H4tBu is CC(C)(C)c1cc[cH-]c1)", "what_changes": "the metal M, or the crystal's form", "about": "These values are gathered from the members' own records, and the series may have further members that aren't given here. A pair of members is compared in the methods that have both. The methods disagree on it if two put it in opposite orders, each by more than any stated margin, and it's otherwise too close to tell if one is within that margin. Signs are counted likewise. A percentage is null where the mean size is within the margin. Agreement between methods doesn't show that they're right.", "quantities": [{"quantity": "the static energy of sublimation, in kJ/mol", "methods_and_checks": ["Plane-wave PAW DFT in VASP 6.6.1, at 520 eV, without spin–orbit coupling. rev-vdW-DF2 relaxed the crystal, with its cell and in its starting symmetry unless a mode at Γ proved clearly unstable, and the free molecule. r²SCAN-D4, r²SCAN+rVV10 and, in all but the dearest crystals, PBE0-D4 are single points on those structures. The compound is taken to stay this crystal and to evaporate whole: melting, other crystal forms, the loss of a ligand and decomposition weren't calculated, so a value doesn't show that it can be sublimed. In a check against measurements, rev-vdW-DF2 met our marks for enthalpies and temperatures, but missed our mark for changes between like compounds. They're mostly halides, carbonyls, cyclopentadienyls and β-diketonates, with no amide or alkoxide. Some vibrations, single points and gases' shapes were redone after its first scores. On 69 measured crystals the enthalpy's mean error was 13% in rev-vdW-DF2, 13% in r²SCAN-D4, 19% in r²SCAN+rVV10 and 11% in PBE0-D4, with biases of +8%, +3%, +17% and +3%. Part of that is the measurements', as two of one compound differ by 13% on average, in the 39 that have several. In rev-vdW-DF2 the change between 92 like pairs was off by 14 kJ/mol (81% of its mean size), with the right sign in 40 of the 53 changes of 10 kJ/mol or more. On 29, the kelvins at which a measured pressure is reached were off by 8%, 12%, 8% and 12%, in that order of methods, and the pressures by a mean 1.0, 1.6, 1.0 and 1.7 powers of ten. For the 16 metal-organics, hypothetical packings included, log10 of the calculated pressure over the measured one averaged +1.2, +1.9, +0.1 and +2.4, and 9 M(acac)3's entropies of sublimation were 12 to 20% too high, which r²SCAN+rVV10's high enthalpies offset. Hypothetical packings were off by 24% in 25 enthalpies and 15% in 6 temperatures, in rev-vdW-DF2. The worst temperature, ZrBr4's, was off by -44%."], "members": [{"member": "Mo(C5H4tBu)2H2 in P-1, COD 7010563", "rev-vdW-DF2": 121.0, "r²SCAN-D4": 107.1, "r²SCAN+rVV10": 125.6, "PBE0-D4": 103.5}, {"member": "W(C5H4tBu)2H2 in P-1, hypothetical, packed as its analogue in COD 7010563", "rev-vdW-DF2": 121.9, "r²SCAN-D4": 107.7, "r²SCAN+rVV10": 126.2, "PBE0-D4": 105.7}], "agreement": {"margin": 2.0, "all methods": {"on_each_member's_sign": {"agree": 2, "disagree": 0}, "on_each_pair's_order": {"agree": 0, "disagree": 0, "too_close_to_tell": 1}}, "r²SCAN-D4 against rev-vdW-DF2": {"on_each_member's_sign": {"agree": 2, "disagree": 0}, "on_each_pair's_order": {"agree": 0, "disagree": 0, "too_close_to_tell": 1}, "mean_difference": -14.1, "mean_absolute_difference_as_percent_of_the_mean_size": 11.6, "mean_absolute_difference_in_changes_between_members_as_percent_of_their_mean_size": null}, "r²SCAN+rVV10 against rev-vdW-DF2": {"on_each_member's_sign": {"agree": 2, "disagree": 0}, "on_each_pair's_order": {"agree": 0, "disagree": 0, "too_close_to_tell": 1}, "mean_difference": 4.45, "mean_absolute_difference_as_percent_of_the_mean_size": 3.7, "mean_absolute_difference_in_changes_between_members_as_percent_of_their_mean_size": null}, "PBE0-D4 against rev-vdW-DF2": {"on_each_member's_sign": {"agree": 2, "disagree": 0}, "on_each_pair's_order": {"agree": 0, "disagree": 0, "too_close_to_tell": 1}, "mean_difference": -16.9, "mean_absolute_difference_as_percent_of_the_mean_size": 13.9, "mean_absolute_difference_in_changes_between_members_as_percent_of_their_mean_size": null}}}, {"quantity": "the temperature at which the crystal's vapour pressure is 133 Pa, in K", "methods_and_checks": ["Plane-wave PAW DFT in VASP 6.6.1, at 520 eV, without spin–orbit coupling. rev-vdW-DF2 relaxed the crystal, with its cell and in its starting symmetry unless a mode at Γ proved clearly unstable, and the free molecule. r²SCAN-D4, r²SCAN+rVV10 and, in all but the dearest crystals, PBE0-D4 are single points on those structures. The compound is taken to stay this crystal and to evaporate whole: melting, other crystal forms, the loss of a ligand and decomposition weren't calculated, so a value doesn't show that it can be sublimed. Every method shares rev-vdW-DF2's harmonic vibrations. The crystal has no thermal expansion or disorder, which overstates the entropy of sublimation and the pressure. The gas is ideal, with one conformer and any mirror image. Above its melting point the real pressure is the liquid's, which is lower. In a check against measurements, rev-vdW-DF2 met our marks for enthalpies and temperatures, but missed our mark for changes between like compounds. They're mostly halides, carbonyls, cyclopentadienyls and β-diketonates, with no amide or alkoxide. Some vibrations, single points and gases' shapes were redone after its first scores. On 69 measured crystals the enthalpy's mean error was 13% in rev-vdW-DF2, 13% in r²SCAN-D4, 19% in r²SCAN+rVV10 and 11% in PBE0-D4, with biases of +8%, +3%, +17% and +3%. Part of that is the measurements', as two of one compound differ by 13% on average, in the 39 that have several. In rev-vdW-DF2 the change between 92 like pairs was off by 14 kJ/mol (81% of its mean size), with the right sign in 40 of the 53 changes of 10 kJ/mol or more. On 29, the kelvins at which a measured pressure is reached were off by 8%, 12%, 8% and 12%, in that order of methods, and the pressures by a mean 1.0, 1.6, 1.0 and 1.7 powers of ten. For the 16 metal-organics, hypothetical packings included, log10 of the calculated pressure over the measured one averaged +1.2, +1.9, +0.1 and +2.4, and 9 M(acac)3's entropies of sublimation were 12 to 20% too high, which r²SCAN+rVV10's high enthalpies offset. Hypothetical packings were off by 24% in 25 enthalpies and 15% in 6 temperatures, in rev-vdW-DF2. The worst temperature, ZrBr4's, was off by -44%."], "members": [{"member": "Mo(C5H4tBu)2H2 in P-1, COD 7010563", "rev-vdW-DF2": 405.0, "r²SCAN-D4": 356.0, "r²SCAN+rVV10": 421.0, "PBE0-D4": 343.0}, {"member": "W(C5H4tBu)2H2 in P-1, hypothetical, packed as its analogue in COD 7010563", "rev-vdW-DF2": 409.0, "r²SCAN-D4": 359.0, "r²SCAN+rVV10": 425.0, "PBE0-D4": 352.0}], "agreement": {"margin": 5.0, "all methods": {"on_each_member's_sign": {"agree": 2, "disagree": 0}, "on_each_pair's_order": {"agree": 0, "disagree": 0, "too_close_to_tell": 1}}, "r²SCAN-D4 against rev-vdW-DF2": {"on_each_member's_sign": {"agree": 2, "disagree": 0}, "on_each_pair's_order": {"agree": 0, "disagree": 0, "too_close_to_tell": 1}, "mean_difference": -49.5, "mean_absolute_difference_as_percent_of_the_mean_size": 12.2, "mean_absolute_difference_in_changes_between_members_as_percent_of_their_mean_size": null}, "r²SCAN+rVV10 against rev-vdW-DF2": {"on_each_member's_sign": {"agree": 2, "disagree": 0}, "on_each_pair's_order": {"agree": 0, "disagree": 0, "too_close_to_tell": 1}, "mean_difference": 16.0, "mean_absolute_difference_as_percent_of_the_mean_size": 3.9, "mean_absolute_difference_in_changes_between_members_as_percent_of_their_mean_size": null}, "PBE0-D4 against rev-vdW-DF2": {"on_each_member's_sign": {"agree": 2, "disagree": 0}, "on_each_pair's_order": {"agree": 0, "disagree": 0, "too_close_to_tell": 1}, "mean_difference": -59.5, "mean_absolute_difference_as_percent_of_the_mean_size": 14.6, "mean_absolute_difference_in_changes_between_members_as_percent_of_their_mean_size": null}}}]}